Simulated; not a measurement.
{"material": "TiOs on 6H-SiC(0001)", "family": "contacts to silicon carbide", "design": {"semiconductor": "6H-SiC", "face": "(0001)", "contact": "TiOs"}, "name": "TiOs on 6H-SiC(0001)", "semiconductor": "6H-SiC", "semiconductor_face": "(0001)", "contact": "TiOs", "contact_structure": "relaxed from COD 1537945", "contact_space_group": "Pm-3m", "spin": "none, so any magnetic order is left out", "terminating_element": null, "segregated_element": null, "method": "Periodic cells of alternating semiconductor and contact, each with two interfaces and its own orientation of the contact, which takes the strain. The learned potential PET-MAD chose each cell's endings and arrangement. Our DFT code then relaxed all but the semiconductor's middle in r²SCAN (PAW, 480 eV). A barrier joins r²SCAN's Fermi level to the bulk's HSE06 band edges through the electrostatic potential in that middle, with spin–orbit coupling in the valence edge. It is the named face's, and the interface energy is the mean of that face's and the opposite one's. The interface energy is against the bulk semiconductor and the strained contact, whose strain energy is the learned potential's, at the chemical potentials given, which are in the middle of any range that is left free, and against the pure element for any added atoms. That with no reservoir has each cell at the potentials that favour it least, of those that the two crystals allow. A relaxation has settled once its forces are under 0.12 eV/Å and the next step promises under 0.03 eV, or once they are under 0.35 eV/Å and two steps have gained under 0.03 eV.", "check_against_measurements": {"summary": "This method failed its comparison with measurements on such contacts. Against 8 published barriers of cleanly laid or reacted contacts on bare 6H-SiC, it was 0.39 eV off (root mean square), and 0.18 eV too high on average. Seven more, on oxygen-covered 3C-SiC, were 0.71 eV too low. Over all 15, the difference between two contacts was 0.51 eV off, which is worse than the 0.41 eV of predicting none, and had the right sign in only 12 of 23 pairs that differ by 0.2 eV or more. Most compounds, and interface energies, are unchecked. The calculated gaps are 0.11 to 0.14 eV under the measured ones in Hara's thesis (Kyoto University). So these values are this method's, and aren't known to be a real contact's.", "properties": {}}, "notes": ["with one cell, the barrier is that of the arrangement found, and another search could give a different one", "on this polar face the barrier is rough, as the potential's slope in the semiconductor's middle is followed in a straight line to the face", "every interface is clean and at 0 K; the search lets the outer 3 to 4 Å of each crystal mix, which for a reactive metal can take up most or all of the contact, as that may be only 11 Å thick", "the search is short and can miss the lowest arrangement, and the barriers have no image lowering or band bending", "the k-mesh is shifted to leave out the zone's centre, so states at a band's very edge aren't sampled; a negative barrier means that the Fermi level lies in the band, and its size is rough", "VASP supplied the band edges' small steps from the k-mesh to the true extrema, and the spin–orbit shift", "the search could add or remove outer atoms, so the element that meets the contact needn't be the one that usually ends this face"], "electron_barrier_eV": 1.07, "hole_barrier_eV": 1.84, "hse06_band_gap_eV": 2.91, "interface_energy_J_per_m2": 2.31, "interface_energy_with_no_reservoir_J_per_m2": 2.78, "values_are": "means over the cells", "cells_without_a_result": 0, "barrier_standard_error_eV": 0.27, "barrier_standard_error_is": "from the 0.27 eV by which such a contact's cells usually scatter", "chemical_potentials_against_the_elements_eV": {"Si": -0.36, "C": -0.36, "Ti": -0.81, "Os": -0.81}, "cells": [{"contact_face": "(111)", "contact_strains_percent": [5.9, 5.9], "area_angstrom2": 73.8, "formula": "C73Os28Si76Ti32", "electron_barrier_eV": 1.07, "hole_barrier_eV": 1.84, "interface_energy_J_per_m2": 2.31, "rough_electron_barrier_at_the_opposite_face_eV": 2.42, "k_mesh": [4, 4, 1], "largest_force_eV_per_angstrom": 0.054, "relaxation_settled": true, "thickest_mixed_layer_angstrom": 0.6, "contact_atoms": 60, "contact_atoms_over_3.6_angstrom_from_the_semiconductors": 33, "structure_from_the_learned_potential": {"lattice_angstrom": [[9.23, 0.0, 0.0], [-4.615, 7.993, 0.0], [-3.888, 0.427, 34.262]], "species": ["Os", "Os", "Os", "Os", "Ti", "Ti", "Ti", "Ti", "Os", "Os", "Os", "Os", "C", "Ti", "Ti", "Ti", "Si", "Si", "Ti", "Si", "Si", "Si", "C", "C", "C", "C", "C", "C", "C", "C", "C", "Si", "Si", "Si", "Si", "Si", "Si", "Si", "Si", "Si", "C", "C", "C", "C", "C", "C", "C", "C", "C", "Si", "Si", "Si", "Si", "Si", "Si", "Si", "Si", "Si", "C", "C", "C", "C", "C", "C", "C", "C", "C", "Si", "Si", "Si", "Si", "Si", "Si", "Si", "Si", "Si", "C", "C", "C", "C", "C", "C", "C", "C", "C", "Si", "Si", "Si", "Si", "Si", "Si", "Si", "Si", "Si", "C", "C", "C", "C", "C", "C", "C", "C", "C", "Si", "Si", "Si", "Si", "Si", "Si", "Si", "Si", "Si", "C", "C", "C", "C", "C", "C", "C", "C", "C", "Si", "Si", "Si", "Si", "Si", "Si", "Si", "Si", "Si", "C", "C", "C", "C", "C", "C", "C", "C", "C", "Si", "Si", "Si", "Si", "Si", "Si", "Si", "Si", "Si", "C", "C", "C", "C", "C", "C", "C", "C", "C", "Si", "Si", "Si", "Si", "Si", "Si", "Si", "Si", "Ti", "Ti", "Ti", "Ti", "Os", "Os", "Os", "Os", "Ti", "Ti", "Ti", "Ti", "Os", "Os", "Os", "Os", "Ti", "Ti", "Ti", "Ti", "Os", "Os", "Os", "Os", "Ti", "Ti", "Ti", "Ti", "Os", "Os", "Os", "Os", "Ti", "Ti", "Ti", "Ti", "Os", "Os", "Os", "Os", "Ti", "Ti", "Ti", "Ti"], "cartesian_positions_angstrom": [[0.033, 0.014, -13.007], [-2.283, 4.009, -12.96], [2.383, 3.986, -12.946], [4.645, 0.063, -12.946], [2.304, 6.654, -12.259], [0.052, 2.71, -12.156], [-2.241, 6.68, -12.163], [4.653, 2.688, -12.023], [-0.039, 5.305, -11.44], [4.781, 5.508, -11.289], [7.163, 1.379, -11.282], [2.155, 1.24, -11.259], [1.44, 6.158, -10.342], [-1.972, 4.194, -10.24], [2.0, 4.216, -10.193], [0.036, 7.613, -10.191], [0.011, 1.435, -9.87], [-3.364, 7.281, -9.874], [3.115, 7.122, -9.818], [3.43, 1.977, -9.508], [4.611, 4.085, -9.5], [5.841, 1.951, -9.498], [-1.57, 4.423, -8.02], [-0.014, 7.158, -7.973], [1.577, 4.401, -7.972], [0.002, 1.761, -7.926], [-3.088, 7.114, -7.927], [3.073, 7.104, -7.776], [3.099, 1.789, -7.714], [6.142, 1.788, -7.699], [4.618, 4.427, -7.7], [0.006, 5.331, -7.479], [-1.515, 2.696, -7.281], [-3.038, 5.333, -7.28], [-1.528, 7.969, -7.269], [1.522, 2.685, -7.27], [3.036, 5.316, -7.233], [1.507, 7.966, -7.233], [9.227, -0.002, -7.238], [4.619, 2.668, -7.055], [0.006, 0.004, -5.339], [7.704, 2.672, -5.36], [6.166, 5.337, -5.359], [-1.545, 7.983, -5.353], [1.527, 2.664, -5.353], [0.0, 5.33, -5.438], [1.527, 7.988, -5.328], [4.614, 2.665, -5.231], [3.065, 5.322, -5.328], [3.071, 7.102, -4.73], [6.17, 1.77, -4.71], [4.618, 4.46, -4.709], [-3.073, 7.103, -4.725], [0.001, 1.782, -4.725], [-1.518, 4.452, -4.754], [-0.006, 7.085, -4.746], [3.059, 1.766, -4.712], [1.517, 4.446, -4.746], [3.077, 7.105, -2.831], [6.153, 1.776, -2.831], [4.615, 4.441, -2.831], [-3.077, 7.105, -2.831], [0.0, 1.776, -2.831], [-1.538, 4.441, -2.831], [0.0, 7.105, -2.831], [3.077, 1.776, -2.831], [1.538, 4.441, -2.831], [1.538, 6.217, -2.204], [4.615, 0.888, -2.204], [3.077, 3.553, -2.204], [4.615, 6.217, -2.204], [7.692, 0.888, -2.204], [6.153, 3.553, -2.204], [-1.538, 6.217, -2.204], [1.538, 0.888, -2.204], [0.0, 3.553, -2.204], [1.538, 6.217, -0.317], [4.615, 0.888, -0.317], [3.077, 3.553, -0.317], [4.615, 6.217, -0.317], [7.692, 0.888, -0.317], [6.153, 3.553, -0.317], [-1.538, 6.217, -0.317], [1.538, 0.888, -0.317], [0.0, 3.553, -0.317], [0.0, 0.0, 0.314], [7.692, 2.664, 0.314], [6.153, 5.329, 0.314], [-1.538, 7.993, 0.314], [1.538, 2.664, 0.314], [0.0, 5.329, 0.314], [1.538, 7.993, 0.314], [4.615, 2.664, 0.314], [3.077, 5.329, 0.314], [0.0, 0.0, 2.206], [7.692, 2.664, 2.206], [6.153, 5.329, 2.206], [-1.538, 7.993, 2.206], [1.538, 2.664, 2.206], [0.0, 5.329, 2.206], [1.538, 7.993, 2.206], [4.615, 2.664, 2.206], [3.077, 5.329, 2.206], [1.538, 6.217, 2.831], [4.615, 0.888, 2.831], [3.077, 3.553, 2.831], [4.615, 6.217, 2.831], [7.692, 0.888, 2.831], [6.153, 3.553, 2.831], [-1.538, 6.217, 2.831], [1.538, 0.888, 2.831], [0.0, 3.553, 2.831], [1.534, 6.215, 4.725], [4.604, 0.896, 4.731], [3.077, 3.541, 4.731], [4.62, 6.215, 4.725], [7.692, 0.895, 4.725], [6.146, 3.549, 4.709], [-1.539, 6.227, 4.709], [1.549, 0.895, 4.731], [0.008, 3.548, 4.709], [3.077, 7.106, 5.335], [6.14, 1.778, 5.35], [4.609, 4.43, 5.351], [-3.07, 7.117, 5.351], [0.013, 1.777, 5.35], [-1.538, 4.442, 5.29], [-0.008, 7.117, 5.349], [3.076, 1.777, 5.406], [1.544, 4.43, 5.35], [-1.538, 4.443, 7.14], [3.076, 7.106, 7.204], [6.137, 1.776, 7.244], [-3.07, 7.123, 7.246], [4.605, 4.429, 7.246], [0.017, 1.776, 7.245], [-0.006, 7.122, 7.244], [1.549, 4.429, 7.244], [3.077, 1.778, 7.374], [-0.011, 5.324, 7.766], [-3.065, 5.324, 7.767], [7.692, 2.68, 7.765], [3.076, 5.356, 7.874], [4.592, 7.982, 7.872], [1.56, 7.982, 7.871], [1.518, 2.678, 7.968], [4.635, 2.677, 7.969], [-1.537, 7.972, 7.97], [-0.031, 5.312, 9.608], [7.691, 2.703, 9.605], [-3.045, 5.314, 9.609], [3.076, 5.383, 9.733], [4.566, 7.969, 9.729], [1.584, 7.97, 9.729], [1.48, 2.696, 9.953], [4.668, 2.696, 9.954], [-1.54, 7.932, 9.955], [-1.539, 4.442, 10.306], [1.524, 4.664, 10.385], [-0.202, 1.679, 10.383], [0.188, 6.983, 10.383], [4.629, 4.666, 10.386], [-3.266, 6.984, 10.386], [6.354, 1.679, 10.382], [3.075, 1.78, 10.594], [3.079, 7.11, 11.039], [-1.538, 7.387, 12.157], [5.143, 2.971, 12.159], [1.005, 2.973, 12.162], [7.693, 1.853, 12.642], [5.447, 5.74, 12.644], [0.702, 5.737, 12.644], [3.074, 1.777, 13.003], [-1.543, 4.442, 13.454], [3.072, 4.524, 13.576], [0.697, 0.405, 13.578], [5.453, 0.403, 13.583], [3.075, 7.106, 14.314], [5.387, 3.112, 14.537], [0.76, 3.11, 14.542], [-1.544, 7.097, 14.535], [5.369, 5.779, 15.259], [7.689, 1.768, 15.27], [0.773, 5.777, 15.267], [3.073, 1.778, 15.469], [-1.539, 4.438, 16.135], [0.746, 0.436, 16.141], [3.071, 4.462, 16.14], [5.401, 0.432, 16.135], [3.07, 7.107, 16.976], [5.408, 3.124, 17.036], [-1.544, 7.072, 17.028], [0.738, 3.127, 17.043], [5.373, 5.774, 17.826], [7.692, 1.773, 17.858], [0.771, 5.772, 17.855], [3.069, 1.778, 17.912], [5.388, 0.44, 18.763], [3.062, 4.447, 18.741], [0.751, 0.459, 18.737], [-1.529, 4.429, 18.726], [3.082, 7.108, 19.545], [5.39, 3.117, 19.562], [-1.56, 7.093, 19.533], [0.764, 3.109, 19.628], [3.074, 1.793, 20.447], [0.777, 5.77, 20.425], [7.684, 1.778, 20.442], [5.37, 5.769, 20.348]]}, "structure_relaxed_in_r2scan": {"lattice_angstrom": [[9.23, 0.0, 0.0], [-4.615, 7.993, 0.0], [-3.909, 0.461, 34.275]], "species": ["Os", "Os", "Os", "Os", "Ti", "Ti", "Ti", "Ti", "Os", "Os", "Os", "Os", "C", "Ti", "Ti", "Ti", "Si", "Si", "Ti", "Si", "Si", "Si", "C", "C", "C", "C", "C", "C", "C", "C", "C", "Si", "Si", "Si", "Si", "Si", "Si", "Si", "Si", "Si", "C", "C", "C", "C", "C", "C", "C", "C", "C", "Si", "Si", "Si", "Si", "Si", "Si", "Si", "Si", "Si", "C", "C", "C", "C", "C", "C", "C", "C", "C", "Si", "Si", "Si", "Si", "Si", "Si", "Si", "Si", "Si", "C", "C", "C", "C", "C", "C", "C", "C", "C", "Si", "Si", "Si", "Si", "Si", "Si", "Si", "Si", "Si", "C", "C", "C", "C", "C", "C", "C", "C", "C", "Si", "Si", "Si", "Si", "Si", "Si", "Si", "Si", "Si", "C", "C", "C", "C", "C", "C", "C", "C", "C", "Si", "Si", "Si", "Si", "Si", "Si", "Si", "Si", "Si", "C", "C", "C", "C", "C", "C", "C", "C", "C", "Si", "Si", "Si", "Si", "Si", "Si", "Si", "Si", "Si", "C", "C", "C", "C", "C", "C", "C", "C", "C", "Si", "Si", "Si", "Si", "Si", "Si", "Si", "Si", "Ti", "Ti", "Ti", "Ti", "Os", "Os", "Os", "Os", "Ti", "Ti", "Ti", "Ti", "Os", "Os", "Os", "Os", "Ti", "Ti", "Ti", "Ti", "Os", "Os", "Os", "Os", "Ti", "Ti", "Ti", "Ti", "Os", "Os", "Os", "Os", "Ti", "Ti", "Ti", "Ti", "Os", "Os", "Os", "Os", "Ti", "Ti", "Ti", "Ti"], "cartesian_positions_angstrom": [[0.021, -0.006, -13.022], [-2.294, 3.988, -12.999], [2.369, 3.97, -12.983], [4.635, 0.042, -12.986], [2.311, 6.648, -12.25], [0.04, 2.7, -12.126], [-2.252, 6.669, -12.139], [4.633, 2.678, -12.017], [-0.088, 5.282, -11.463], [4.747, 5.516, -11.306], [7.158, 1.346, -11.29], [2.128, 1.226, -11.286], [1.426, 6.156, -10.402], [-1.954, 4.199, -10.213], [1.992, 4.239, -10.134], [0.044, 7.602, -10.132], [-0.004, 1.402, -9.842], [-3.403, 7.284, -9.848], [3.102, 7.121, -9.829], [3.407, 1.969, -9.527], [4.611, 4.084, -9.52], [5.838, 1.951, -9.516], [-1.564, 4.426, -8.017], [-0.009, 7.154, -7.973], [1.576, 4.41, -7.974], [0.004, 1.766, -7.926], [-3.084, 7.114, -7.93], [3.08, 7.108, -7.79], [3.103, 1.792, -7.722], [6.135, 1.791, -7.71], [4.618, 4.419, -7.713], [0.004, 5.332, -7.447], [-1.516, 2.697, -7.28], [-3.038, 5.332, -7.28], [-1.529, 7.971, -7.266], [1.523, 2.686, -7.265], [3.045, 5.321, -7.234], [1.515, 7.971, -7.234], [9.231, 0.001, -7.233], [4.62, 2.669, -7.057], [0.007, 0.005, -5.336], [7.704, 2.672, -5.359], [6.164, 5.337, -5.36], [-1.543, 7.986, -5.352], [1.529, 2.666, -5.352], [0.001, 5.33, -5.432], [1.53, 7.989, -5.33], [4.614, 2.665, -5.233], [3.068, 5.325, -5.33], [3.074, 7.105, -4.727], [6.17, 1.772, -4.71], [4.618, 4.458, -4.71], [-3.072, 7.105, -4.725], [0.002, 1.781, -4.725], [-1.521, 4.452, -4.749], [-0.005, 7.088, -4.743], [3.06, 1.767, -4.711], [1.52, 4.446, -4.742], [3.077, 7.105, -2.831], [6.153, 1.776, -2.831], [4.615, 4.441, -2.831], [-3.077, 7.105, -2.831], [0.0, 1.776, -2.831], [-1.538, 4.441, -2.831], [0.0, 7.105, -2.831], [3.077, 1.776, -2.831], [1.538, 4.441, -2.831], [1.538, 6.217, -2.204], [4.615, 0.888, -2.204], [3.077, 3.553, -2.204], [4.615, 6.217, -2.204], [7.692, 0.888, -2.204], [6.153, 3.553, -2.204], [-1.538, 6.217, -2.204], [1.538, 0.888, -2.204], [0.0, 3.553, -2.204], [1.538, 6.217, -0.317], [4.615, 0.888, -0.317], [3.077, 3.553, -0.317], [4.615, 6.217, -0.317], [7.692, 0.888, -0.317], [6.153, 3.553, -0.317], [-1.538, 6.217, -0.317], [1.538, 0.888, -0.317], [0.0, 3.553, -0.317], [0.0, 0.0, 0.314], [7.692, 2.664, 0.314], [6.153, 5.329, 0.314], [-1.538, 7.993, 0.314], [1.538, 2.664, 0.314], [0.0, 5.329, 0.314], [1.538, 7.993, 0.314], [4.615, 2.664, 0.314], [3.077, 5.329, 0.314], [0.0, 0.0, 2.206], [7.692, 2.664, 2.206], [6.153, 5.329, 2.206], [-1.538, 7.993, 2.206], [1.538, 2.664, 2.206], [0.0, 5.329, 2.206], [1.538, 7.993, 2.206], [4.615, 2.664, 2.206], [3.077, 5.329, 2.206], [1.538, 6.217, 2.831], [4.615, 0.888, 2.831], [3.077, 3.553, 2.831], [4.615, 6.217, 2.831], [7.692, 0.888, 2.831], [6.153, 3.553, 2.831], [-1.538, 6.217, 2.831], [1.538, 0.888, 2.831], [0.0, 3.553, 2.831], [1.535, 6.214, 4.729], [4.607, 0.893, 4.734], [3.077, 3.541, 4.733], [4.621, 6.214, 4.729], [7.692, 0.893, 4.729], [6.147, 3.549, 4.713], [-1.538, 6.224, 4.713], [1.548, 0.894, 4.733], [0.007, 3.549, 4.713], [3.078, 7.105, 5.336], [6.143, 1.778, 5.349], [4.611, 4.43, 5.349], [-3.069, 7.115, 5.348], [0.012, 1.778, 5.349], [-1.538, 4.44, 5.298], [-0.007, 7.114, 5.349], [3.077, 1.776, 5.396], [1.543, 4.43, 5.349], [-1.537, 4.44, 7.15], [3.078, 7.104, 7.206], [6.139, 1.775, 7.247], [-3.068, 7.119, 7.245], [4.607, 4.427, 7.245], [0.016, 1.775, 7.246], [-0.006, 7.118, 7.246], [1.548, 4.427, 7.246], [3.078, 1.776, 7.369], [-0.012, 5.321, 7.782], [-3.064, 5.321, 7.78], [7.692, 2.679, 7.782], [3.078, 5.352, 7.867], [4.596, 7.981, 7.866], [1.561, 7.98, 7.867], [1.521, 2.674, 7.96], [4.634, 2.674, 7.96], [-1.537, 7.972, 7.959], [-0.033, 5.307, 9.62], [7.694, 2.704, 9.62], [-3.042, 5.308, 9.614], [3.078, 5.362, 9.732], [4.587, 7.975, 9.732], [1.574, 7.973, 9.732], [1.49, 2.691, 9.966], [4.668, 2.692, 9.969], [-1.535, 7.933, 9.967], [-1.54, 4.442, 10.414], [1.526, 4.658, 10.389], [-0.196, 1.678, 10.388], [0.19, 6.98, 10.387], [4.634, 4.662, 10.389], [-3.259, 6.978, 10.388], [6.357, 1.676, 10.389], [3.077, 1.775, 10.623], [3.084, 7.102, 11.046], [-1.533, 7.351, 12.152], [5.17, 2.981, 12.153], [0.974, 2.989, 12.158], [7.694, 1.876, 12.625], [5.475, 5.722, 12.618], [0.685, 5.72, 12.625], [3.075, 1.777, 13.006], [-1.536, 4.437, 13.423], [3.073, 4.527, 13.595], [0.692, 0.4, 13.594], [5.456, 0.403, 13.612], [3.076, 7.106, 14.275], [5.386, 3.106, 14.526], [0.766, 3.106, 14.539], [-1.537, 7.104, 14.52], [5.386, 5.768, 15.259], [7.695, 1.79, 15.278], [0.759, 5.764, 15.273], [3.072, 1.78, 15.488], [-1.543, 4.444, 16.129], [0.746, 0.434, 16.131], [3.071, 4.465, 16.128], [5.401, 0.435, 16.127], [3.063, 7.111, 16.96], [5.406, 3.125, 17.053], [-1.552, 7.071, 17.039], [0.731, 3.134, 17.065], [5.354, 5.784, 17.809], [7.686, 1.771, 17.848], [0.773, 5.78, 17.844], [3.057, 1.79, 17.923], [5.38, 0.452, 18.787], [3.055, 4.464, 18.762], [0.735, 0.468, 18.755], [-1.543, 4.442, 18.751], [3.064, 7.124, 19.544], [5.373, 3.133, 19.573], [-1.568, 7.11, 19.535], [0.736, 3.129, 19.643], [3.054, 1.812, 20.472], [0.763, 5.786, 20.44], [7.66, 1.791, 20.461], [5.351, 5.788, 20.365]]}}], "notes_on_the_results": {"notes": ["the search could add or remove atoms at the chemical potentials given, as if from a reservoir, and the interface energy includes what that gained; had the two crystals been their only source, with pure elements left over, the same cells would give 2.78 J/m², or less if those elements reacted in turn"]}, "run_times": ["structure search with the learned potential PET-MAD, 2 runs (186 to 209 atoms): 863 to 1,099 s each on 16 vCPUs (AMD EPYC).", "r²SCAN relaxation in our DFT code (209 atoms): 192 s on 16 vCPUs (Intel Xeon).", "r²SCAN single point in our DFT code (209 atoms): 2,413 s on 16 vCPUs (Intel Xeon)."]}